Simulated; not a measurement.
{"formula": "Rb3KCr2Cl9", "space_group": "P-3m1", "property": "relaxed structure and formation energy", "method": {"name": "r²SCAN+U+rVV10 (U = 1 eV on Cr)", "program": "dft", "known_error": "On oxides and halides with a U in our tests, it missed measured formation enthalpies by 0.03 eV per atom and volumes by 2% on average. Its competing phases and elements may have used any of our builds. Put on one zero, their energies agreed within 0.13 meV per atom in nine of ten, but about one magnetic run in fifty ended in another state."}, "notes": ["A learned potential took the relaxation's first steps, and DFT finished it. No distortion of lower symmetry was looked for, except any that an order of spins or orbitals brings, so the crystal may be unstable against one.", "The hull is built from a list of measured and predicted phases of these elements, in the same method. Most of those were relaxed by a learned potential and then loosely by DFT, which in a few left the potential's cell as it was.", "The energies of the metals with a U, and of O₂, F₂ and Cl₂, each have a shift that is fitted to measured formation enthalpies.", "A label such as Rb1 counts that element's sites, in the structure's order.", "The formation energy is relative to bcc Rb, bcc K, Cr's fitted energy and Cl₂'s fitted energy.", "Our list of phases has no other structure of this formula, so none was compared.", "In our tests on five chlorides and bromides, the gap in r²SCAN with a U was up to 1.5 eV too narrow.", "r²SCAN+U+rVV10 can choose the wrong magnetic order, or give one to a crystal that really has none."], "caution": "Some of these results are doubtful; see the notes after them.", "structure": {"cell": {"a": 7.09, "c": 9.46}, "sites": [["Rb", "1a", 0, 0, 0], ["Rb", "2d", "1/3", "2/3", 0.3003], ["K", "1b", 0, 0, 0.5], ["Cr", "2d", "1/3", "2/3", 0.848], ["Cl", "3e", 0.5, 0, 0], ["Cl", "6i", 0.1747, 0.8253, 0.7083]], "relaxed_in": "r²SCAN+U+rVV10 (U = 1 eV on Cr)", "before_relaxation": {"source": "a calculated one from the Alexandria database", "space_group": "P-3m1", "cell": {"a": 7.193, "c": 9.77}, "sites": [["Rb", "1a", 0, 0, 0], ["Rb", "2d", "1/3", "2/3", 0.2841], ["K", "1b", 0, 0, 0.5], ["Cr", "2d", "1/3", "2/3", 0.8484], ["Cl", "3e", 0.5, 0, 0], ["Cl", "6i", 0.176, 0.824, 0.7141]]}}, "values": {"formation_energy_eV_per_atom": -1.851, "energy_above_hull_meV_per_atom": 48, "band_gap_eV": 0.32, "gap_is_direct": true, "least_direct_gap_eV": 0.32, "density_g_per_cm3": 2.9, "volume_Å3_per_atom": 27.46, "magnetic_order": "ferromagnetic", "kind_of_order_is_decided_in_this_method": false, "net_moment_μB_per_formula_unit": 7.0, "dimensions_of_bonding": 3, "is_polar": false, "nearest_neighbours_Å": {"Cr–Cl": 2.35, "K–Cl": 2.91, "Rb–Cl": 3.5}, "neighbours": {"Rb1": "12 Cl (6 at 3.50 and 6 at 3.55 Å) [RbCl₁₂ cuboctahedron]", "Rb2": "9 Cl (3 at 3.50 and 6 at 3.55 Å)", "K": "6 Cl at 2.91 Å [KCl₆ octahedron, angles 79 to 101°]", "Cr": "6 Cl (3 at 2.35 and 3 at 2.50 Å) [CrCl₆ octahedron]", "Cl1": "2 Cr at 2.50 Å (180° apart) and 4 Rb (2 at 3.50 and 2 at 3.55 Å)", "Cl2": "1 Cr at 2.35 Å, 1 K at 2.91 Å and 3 Rb (1 at 3.50 and 2 at 3.55 Å)"}, "lowest_mixture_of_other_formulas": [{"formula": "Rb2CrCl4", "space_group": "Cmce", "share_of_atoms": 0.467, "formation_energy_eV_per_atom": -1.907, "structure_is_from": "the Materials Project"}, {"formula": "Rb3Cr2Cl9", "space_group": "P6_3/mmc", "share_of_atoms": 0.311, "formation_energy_eV_per_atom": -1.846, "structure_is_by_analogy": true}, {"formula": "K3CrCl6", "space_group": "P2_1/c", "share_of_atoms": 0.222, "formation_energy_eV_per_atom": -1.957, "structure_is_by_analogy": true}], "energy_above_that_mixture_meV_per_atom": 48}, "notes_on_the_results": {"notes": ["Through its 6 Cl, Cr shares corners with 3 Cr (Cr–Cl–Cr 180°). That count leaves out Rb and K.", "The magnetic order is undecided, since the lowest states are too close to rank with confidence.", "In its magnetic order, a distortion strains the crystal by up to 1.2% and shifts atoms by up to 0.04 Å, which is averaged out in the structure that is given. Before that averaging, Cr has 6 Cl at 2.32 to 2.53 Å.", "Occupations of the d shells' natural orbitals, out of 1 for each spin, with U = 1 eV on Cr: Cr, majority 0.99 × 3, 0.67, 0.32 and minority 0.19, 0.16, 0.07, 0.06 × 2.", "The electrons with a U may settle in several states, and this is the lowest that a search found in this cell.", "The band gap is direct, at L. Both edges of the gap belong to the majority spin."]}, "run_times": {"relaxation_and_ground_state": ["The learned potential PET-OMat, first guess at the structure, which DFT may not use (15 atoms): 10 s on 4 vCPUs (AMD EPYC).", "r²SCAN+U+rVV10 single point (15 atoms, 36 k-points, spin-polarised): 80 s on 4 vCPUs (Intel Xeon).", "r²SCAN+U+rVV10 single point, 2 runs (30 atoms, 24 k-points, spin-polarised, light settings): 50 to 76 s each on 16 vCPUs (Intel Xeon).", "r²SCAN+U+rVV10 search for the lowest filling of the orbitals, 3 runs (15 atoms, 9 k-points, spin-polarised, light settings): 22 s to 4.4 min each on 4 vCPUs (Intel Xeon), summing to 5.2 min.", "r²SCAN+U+rVV10 single point, 9 runs (15 atoms, spin-polarised): from 14 s (18 k-points, light settings) to 64 s (36 k-points) on 4 vCPUs (Intel Xeon), summing to 5.0 min.", "r²SCAN+U+rVV10 single point, 14 runs (spin-polarised): from 9 s (15 atoms, 48 k-points, light settings) to 41 s (30 atoms, 24 k-points, light settings) on 16 vCPUs (Intel Xeon), summing to 5.6 min.", "r²SCAN+U+rVV10 relaxation, 9 runs (spin-polarised): from 43 s (15 atoms, 48 k-points, 6 steps) to 1.9 min (30 atoms, 64 k-points, 2 steps) on 16 vCPUs, summing to 9.9 min.", "r²SCAN+U+rVV10 single point with band energies, 2 runs (15 atoms, 96 k-points, spin-polarised): 30 s (bands at 14 k-points) and 46 s (bands at 86 k-points) on 16 vCPUs (Intel Xeon).", "Together these used 5.8 vCPU-hours."]}}